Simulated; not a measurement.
{"formula": "Zr3C2S", "space_group": "P6_3/mmc", "property": "Bader charges", "method": {"name": "r²SCAN, with Bader's analysis of the density", "program": "our DFT code", "known_error": "In our tests on over 100 crystals, our DFT code's and VASP's mean charges of an element differed by 0.01 e in the median, and by about 0.3 e at most, in perchlorates, where our DFT code's match a calculation with all the electrons."}, "notes": ["A Bader charge is not an oxidation state: in a salt it's usually smaller, and in an alloy it also counts how the atoms share the space.", "Our own script averages the atoms' charges, and gives any maximum of the density on a bond between two like atoms of a non-metal or metalloid to those atoms.", "Electrons between the atoms, as in an electride, count as an atom's unless the density has a maximum there."], "values": {"mean_charges_e": {"Zr": 1.88, "C": -2.13, "S": -1.38}, "mean_basin_volumes_Å3": {"Zr": 12.3, "C": 15.0, "S": 21.5}}, "structure": {"cell": {"a": 3.41, "c": 17.556}, "sites": [["Zr", "2a", 0, 0, 0], ["Zr", "4f", "1/3", "2/3", 0.1444], ["C", "4f", "1/3", "2/3", 0.5795], ["S", "2b", 0, 0, 0.25]], "relaxed_in": "r²SCAN", "starting_structure": "a calculated one from the Open Quantum Materials Database"}, "ground_state": {"method": "r²SCAN", "program": "our DFT code", "energy_above_hull_meV_per_atom": 0, "magnetic_order": "none"}, "run_times": {"this_property": ["Our DFT code, r²SCAN single point with Bader charges (12 atoms, 675 k-points): 21 s on 4 vCPUs (AMD EPYC)."]}}